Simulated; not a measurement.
{"formula": "Gd3ONSe2", "space_group": "C2/m", "property": "refractive index and optical absorption", "method": {"name": "r²SCAN by independent particles, moved to HSE06's gap, without excitons, local fields, phonons or spin–orbit coupling", "program": "dft", "known_error": "We have no test on magnets, and in our tests on 54 other crystals with direct gaps over 1.2 eV, it missed the refractive index measured below the gap by 3% on average."}, "notes": ["In a magnet one shift for all transitions is crude, and those within an ion's own shell, which colour many such crystals, are missing. r²SCAN misplaces the f levels of Gd, so the transitions from or to them are unreliable.", "The onsets share the error of HSE06's gap. In our tests on 150 semiconductors to which it gave 1 to 4 eV, HSE06 missed the measured gap by 0.3 eV on average, and was up to about 1 eV too narrow in ionic ones.", "The remaining notes are on the crystal's structure and ground state.", "The gap in r²SCAN is typically 20 to 30% too narrow, by our tests.", "r²SCAN can choose the wrong magnetic order, or give one to a crystal that really has none."], "caution": "The crystal's structure or ground state is in some doubt; see the notes after the results.", "structure": {"cell": {"a": 15.625, "b": 3.953, "c": 9.8, "beta": 97.49}, "sites": [["Gd", "4i", 0.0448, 0, 0.2611], ["Gd", "4i", 0.1963, 0, 0.6745], ["Gd", "4i", 0.3912, 0, 0.054], ["O", "4i", 0.4647, 0, 0.8608], ["N", "4i", 0.0972, 0, 0.8115], ["Se", "4i", 0.2124, 0, 0.1504], ["Se", "4i", 0.3714, 0, 0.5267]], "relaxed_in": "r²SCAN", "starting_structure": "a calculated one from the Materials Project"}, "values": {"refractive_index_at_long_wavelengths": 2.47, "electronic_permittivity": 6.09, "refractive_index_at_589_nm": 2.62, "refractive_index_at_589_nm_by_polarisation": {"at 35° from c": 2.57, "at 42° from a": 2.63, "along b": 2.64}, "birefringence_at_long_wavelengths": 0.055, "birefringence_at_589_nm": 0.074, "abbe_number": 12, "onset_of_direct_absorption_at_1_per_μm_eV": 2.93, "onset_above_band_gap_eV": 0.16, "onset_of_direct_absorption_at_10_per_μm_eV": 3.52, "direct_absorption_at_589_nm_per_μm": 0, "efficiency_of_an_ideal_solar_cell_0.5_μm_thick_by_direct_absorption_percent": 5.2}, "ground_state": {"method": "r²SCAN", "program": "dft", "energy_above_hull_meV_per_atom": 1, "magnetic_order": "antiferromagnetic", "kind_of_order_is_decided_in_this_method": false}, "notes_on_the_results": {"notes": ["Every transition is moved up by 0.53 eV, which makes the least direct gap 2.77 eV, as in HSE06. That is also its band gap.", "The transition across r²SCAN's least direct gap is forbidden or nearly so: its Kane energy 2|p|²/m is under 0.01 eV. The first transition at that point whose mean Kane energy is 1 eV or more lies 0.94 eV higher.", "Some polarisation reaches 1 per μm at 2.91 eV, and at 3.37 eV all of them do, a spread of 0.46 eV. The first polarisation lies along b and the last at 22° from a, 90° apart.", "Up to 10 eV, the mean ε₂, smoothed, has a peak of 7.7 at 7.0 eV.", "Sunlight (AM1.5G) offers 3.3 mA/cm² above the band gap of 2.77 eV, of which a film 500 nm thick on a mirror, with no reflection at its front, absorbs 2.3. With only the radiative loss of a perfect absorber with that gap, a film's efficiency would be 5.2%.", "The remaining notes are on the crystal's structure and ground state.", "The magnetic order is undecided, since the lowest states are too close to rank with confidence."]}, "run_times": {"this_property": ["HSE06 single point with band energies (28 atoms, 20 k-points, bands at 5 k-points, spin-polarised): 1.8 min on 32 vCPUs (AMD EPYC).", "r²SCAN single point with independent-particle optics, 2 runs (28 atoms, 80 k-points, spin-polarised): 96 s (1 k-point for the optics, 190 empty bands) and 67 min (257 empty bands) on 16 vCPUs (AMD EPYC).", "Together these used 19 vCPU-hours."]}}